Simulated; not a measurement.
{"formula": "YVO4", "space_group": "I4_1/amd", "property": "a first look at the phonon spectrum and its stability", "method": {"name": "harmonic phonons in a learned potential, starting from the crystal as relaxed in r²SCAN", "program": "the learned potential PET-OMAD", "settings": {"potential": "PET-OMAD"}, "run_in": "PET-OMAD", "by_quantity": ["standard entropy: PET-OMAD, harmonic, on a structure that the potential relaxed and DFT didn't, at 298 K", "heat capacity: PET-OMAD, harmonic, at constant volume, on a structure that the potential relaxed and DFT didn't, at 298 K", "highest phonon at Γ without LO–TO splitting: PET-OMAD, harmonic, on a structure that the potential relaxed and DFT didn't"], "in_general": "The potential, and not DFT, relaxes the crystal. Force constants come from moving each atom in a supercell. A potential has no electric fields or spins, so the LO–TO splitting is missing. In PET-MAD, 14 of 217 non-magnetic crystals known at room temperature have imaginary modes, and nine in ten of the stable ones' entropies lie within 8% of measured ones (CRC Handbook; Robie and Hemingway, 1995). The potential gives the forces, and no DFT is run. Our own scripts relax the crystal, and find the force constants and frequencies at the calculated wavevectors. phonopy interpolates, and the scripts sum over its modes."}, "notes": ["Dispersion: every mode's frequency in cm⁻¹ along three lines from Γ, in the reciprocal axes of the conventional cell, up to the wave that doubles the primitive cell. A point with * is interpolated."], "caution": "Some of these results are doubtful; see the notes after them.", "structure": {"origin_choice": 2, "cell": {"a": 7.129, "c": 6.284}, "sites": [["Y", "4a", 0, 0.75, 0.125], ["V", "4b", 0, 0.25, 0.375], ["O", "16h", 0, 0.066, 0.2014]], "relaxed_in": "r²SCAN", "starting_structure": "a measured one from the Crystallography Open Database"}, "values": {"has_no_imaginary_phonon_by_a_learned_potential": true, "lowest_optical_phonon_at_Γ_(negative_if_imaginary)_by_a_learned_potential_in_cm⁻¹": 106, "highest_phonon_at_Γ_without_the_LO_shift_by_a_learned_potential_in_cm⁻¹": 889, "lowest_phonon_among_the_waves_that_double_the_cell_(negative_if_imaginary)_by_a_learned_potential_in_cm⁻¹": 62, "most_imaginary_phonon_(negative_or_0_if_there_is_none)_by_a_learned_potential_in_cm⁻¹": 0, "top_of_the_phonon_spectrum_by_a_learned_potential_in_cm⁻¹": 947, "mean_phonon_frequency_by_a_learned_potential_in_cm⁻¹": 380, "ratio_of_the_lowest_phonon_gap's_upper_edge_to_its_lower_(1_if_there_is_no_gap)_by_a_learned_potential": 1.56, "zero-point_energy_by_a_learned_potential_in_meV_per_atom": 70.7, "vibrational_entropy_at_298_K_by_a_learned_potential_in_J/(K·mol_of_atoms)": 19.8, "harmonic_heat_capacity_at_298_K_by_a_learned_potential_in_J/(K·mol_of_atoms)": 18.6}, "notes_on_the_results": {"notes": ["Harmonic phonons in the learned potential PET-OMAD, which learned PBEsol, from moving each atom in a supercell at least 11 Å across. The potential itself relaxed the crystal, to 13.13 Å³ per atom, and every value here is for that structure, which DFT didn't relax. The potential has no electric fields, so a polar insulator's LO–TO splitting is missing, and the top of its spectrum may be too low.", "Stability: no mode is imaginary at the wavevectors that were calculated. Between them the interpolation dips to 45i cm⁻¹ in a few modes, which is probably its own error.", "At Γ the optical modes are at 106, 138 (×2), 154, 166 (×2), 167, 191 (×2), 233, 249 (×2), 256, 258 (×2), 260, 297 (×2), 336, 369, 376 (×2), 432, 438, 466, 783 (×2), 814, 820, 835 (×2), 875 and 889 cm⁻¹. The whole spectrum's top is 947 cm⁻¹.", "On the zone's boundary, where a wave doubles the cell, the lowest mode at each point is 62 cm⁻¹ at q = (0, 0, 1), 84 cm⁻¹ at q = (1/2, 0, 1/2) and 92 cm⁻¹ at q = (1/2, 1/2, 0). The softest has 46% of its kinetic energy on Y, 28% on O and 27% on V, and moves the atoms mostly perpendicular to c. Here q is in the reciprocal axes of the conventional cell.", "Branches, with each element's share of their kinetic energy: 28 from 0 to 498 cm⁻¹ (64% O, 21% Y, 15% V); 8 from 776 to 947 cm⁻¹ (77% O, 23% V). The gap between them is 278 cm⁻¹ wide, and the frequency of its upper edge is 1.56 times that of its lower edge.", "The mean frequency is 380 cm⁻¹. By element it is 177 for Y, 420 for V and 421 for O. At 298 K the root-mean-square displacement along one axis, averaged over all directions, is 0.099 Å for Y, 0.100 Å for V and 0.120 Å for O. No displacement here counts as a value, and each may be far off, since they rest on the longest waves, which the interpolation makes too soft.", "The zero-point energy is 70.7 meV per atom, and the vibrational free energy, with it, is 43 meV per atom at 298 K, −44 at 600 K and −213 at 1000 K. At 298 K the entropy is 19.8 and the heat capacity at constant volume 18.6 J/(K·mol of atoms), which is 75% of 3R. These leave out anharmonicity, thermal expansion and any part of the electrons or spins.", "Along (ζ, 0, 0), ζ = 0: 0 (×3), 106, 138 (×2), 154, 166 (×2), 167, 191 (×2), 233, 249 (×2), 256, 258 (×2), 260, 297 (×2), 336, 369, 376 (×2), 432, 438, 466, 783 (×2), 814, 820, 835 (×2), 875, 889; ζ = 1/2*: 34i, 50, 130, 136, 140, 150, 157, 169, 174, 180, 181, 206, 225, 239, 258, 258, 258, 263, 270, 289, 313, 330, 331, 369, 394, 424, 439, 468, 786, 807, 815, 846, 848, 862, 891, 897; ζ = 1: 62 (×2), 120 (×2), 147 (×2), 168 (×2), 176 (×2), 193 (×2), 245 (×2), 261 (×2), 263 (×2), 280 (×2), 284 (×2), 363 (×2), 398 (×2), 467 (×2), 776 (×2), 844 (×2), 872 (×2), 890 (×2).", "Along (ζ, ζ, 0), ζ = 0: as above; ζ = 1/4*: 39i, 82, 95, 117, 140, 147, 166, 167, 169, 173, 196, 199, 232, 238, 249, 251, 258, 272, 274, 295, 306, 323, 355, 362, 386, 433, 436, 466, 785, 814, 817, 831, 837, 846, 890, 898; ζ = 1/2: 92 (×2), 136 (×2), 162 (×2), 164 (×2), 172 (×2), 200 (×2), 228 (×2), 250 (×2), 256 (×2), 292 (×2), 328 (×2), 329 (×2), 415 (×2), 452 (×2), 802 (×2), 826 (×2), 870 (×2), 904 (×2).", "Along (0, 0, ζ), ζ = 0: as above; ζ = 1/2*: 81 (×2), 93 (×2), 119, 142 (×2), 155, 189, 213, 215, 216 (×2), 257 (×2), 268, 268, 283 (×2), 310, 310 (×2), 341 (×2), 374, 404, 444, 498, 788 (×2), 805, 821 (×2), 865, 870, 945; ζ = 1: 62 (×2), 120 (×2), 147 (×2), 168 (×2), 176 (×2), 193 (×2), 245 (×2), 261 (×2), 263 (×2), 280 (×2), 284 (×2), 363 (×2), 398 (×2), 467 (×2), 776 (×2), 844 (×2), 872 (×2), 890 (×2)."], "on_the_method": {"caveats": ["Stability: no mode is imaginary at the wavevectors that were calculated. Between them the interpolation dips to 45i cm⁻¹ in a few modes, which is probably its own error."]}}, "run_times": {"this_calculation": ["The learned potential PET-OMAD, relaxation, and finite-displacement phonons in a supercell (96 atoms, 72 displacements): 24 s on 4 vCPUs (AMD EPYC).", "phonopy, phonon spectrum and thermal properties from given force constants (12 atoms): 2 s on 4 vCPUs (AMD EPYC).", "phonopy, phonon dispersion from given force constants (12 atoms): 2 s on 4 vCPUs (AMD EPYC).", "Together these used 1.9 vCPU-minutes."]}}